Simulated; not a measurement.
{"formula": "Ra2LaIrO6", "space_group": "Fm-3m", "property": "Bader charges", "method": {"name": "r²SCAN, with Bader's analysis of the density", "program": "our DFT code", "known_error": "In our tests on over 100 crystals, our DFT code's and VASP's mean charges of an element differed by 0.01 e in the median, and by about 0.3 e at most, in perchlorates, where our DFT code's match a calculation with all the electrons."}, "notes": ["A Bader charge is not an oxidation state: in a salt it's usually smaller, and in an alloy it also counts how the atoms share the space.", "Our own script averages the atoms' charges, and gives any maximum of the density on a bond between two like atoms of a non-metal or metalloid to those atoms.", "Electrons between the atoms, as in an electride, count as an atom's unless the density has a maximum there.", "The values leave out spin–orbit coupling.", "The remaining notes are on the crystal's structure and ground state.", "Nearly all the compounds of Ra from which the hull is built are copies of like elements' compounds, so a missing competing phase is likelier than usual.", "Without a U, r²SCAN can turn an insulating oxide or halide with moments into a metal.", "The magnetic orders were compared without spin–orbit coupling, which is strong on Ir, and can change which is lowest.", "r²SCAN can give a metal moments that are too large, or that the real one lacks, and can choose the wrong order."], "caution": "The crystal's structure or ground state is in some doubt; see the notes after the results.", "structure": {"cell": {"a": 8.655}, "sites": [["Ra", "8c", 0.25, 0.25, 0.25], ["La", "4a", 0, 0, 0], ["Ir", "4b", 0.5, 0.5, 0.5], ["O", "24e", 0.2723, 0, 0]], "relaxed_in": "r²SCAN", "starting_structure": "a guess, made by putting other elements into another crystal's structure, with its cell estimated from like compounds, by learned potentials and a fit to DFT's volumes"}, "values": {"mean_charges_e": {"Ra": 1.62, "La": 2.05, "Ir": 2.04, "O": -1.22}, "mean_basin_volumes_Å3": {"Ra": 26.4, "La": 17.3, "Ir": 11.1, "O": 13.5}}, "ground_state": {"method": "r²SCAN", "program": "our DFT code", "energy_above_hull_meV_per_atom": 0, "magnetic_order": "ferromagnetic"}, "notes_on_the_results": {"notes": ["The remaining notes are on the crystal's structure and ground state.", "The Ir ions lie on a symmetry axis and, by a rough count from the net moment, may have their d level partly filled. Uniform strains that split it led to no clearly lower state, but no run started from a Jahn–Teller distortion that alternates from ion to ion. So r²SCAN could have missed a gap that needs such a distortion, or an order of the orbitals or charges.", "By the formula's charges, its Ir has four 5d electrons, and in an octahedron spin–orbit coupling usually leaves such an ion with no moment (J = 0). So the real crystal may well have no moments on Ir, and no order of them. In our tests K₂OsBr₆ and Ba₂YIrO₆ kept their moments even with the coupling, though both are really non-magnetic (Warzanowski et al., doi:10.1103/PhysRevB.108.125120, 2023; and Hammerath et al., arXiv:1707.06027, 2017)."]}, "run_times": {"this_property": ["Our DFT code, r²SCAN single point with Bader charges (10 atoms, 8×8×8 k-mesh, spin-polarised): 29 s on 4 vCPUs (Intel Xeon)."]}}